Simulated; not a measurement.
{"material": "amorphous SiO₂/largely crystalline HfO₂ with an oxide layer of 50% C and 50% Dy", "family": "dipole layers between amorphous silica and largely crystalline hafnia", "design": {"dopant": "Dy", "codopant": "C", "share": 50}, "added_cations_1e14_per_cm2": {"C": 3.63, "Dy": 3.63}, "method": "Learned potentials made this structure. NEP89 quenched the two films, and PET-MAD relaxed them, and then, with every mass set to 25 u, melted the middle of the stack at 5000 K, held it at 3200 K for 4.5 ps, cooled it to 1400 K in 9 ps and then to 100 K, and relaxed it. r²SCAN in our DFT code at 500 eV (PAW, Γ point, dipole correction) then relaxed it for up to 12 steps, towards 0.12 eV/Å. Atoms tagged 0 stayed where the potentials put them, and those tagged 2 moved as one body. The undoped stacks' and crystalline oxides' values were calculated beforehand in our DFT code, with the same PAW files. A threshold shift is the vacuum step of a blank, which is the same stack with a layer of HfO₂, less this stack's. The learned potential is poor for open 4f shells, so it melted Y in place of Dy, and only the DFT relaxation tells the two apart. There Dy is trivalent, with its 4f electrons held in the core, so their levels are left out of the gap. In trials with C alone, no chain of bonds joined the silica to the hafnia in 12 of 16 cells. The shift of such a cell is that of two separate faces with the oxide between them, and not of a bonded gate stack. About half of the carbon was free CO₂.", "check_against_measurements": "This method missed its check: for six elements, differences between mean shifts were 0.32 V off, where 0.25 was allowed and predicting no change gives 0.44. That supports a large change's direction, and not its size. The other quantities are unchecked. No measured shift was compared for C. Measured with Dy alone, in other stacks: about −0.25 V from a 1 nm cap, of which an unknown share reached the interface (Van Elshocht et al., Journal of Vacuum Science and Technology B 27, 209, 2009).", "limits": "There is no silicon channel, gate metal or fixed charge, and the layer was put at the interface by hand. The potentials have no explicit long-range electrostatics. PET-MAD's energies favour large dipoles more than r²SCAN's do, so it probably exaggerates differences between layers. The slab's free faces can set its gap. The melt's height is fixed by an assumed volume for each oxide, which the added thickness mostly repeats.", "note": "This is one small glass. Its step scatters from glass to glass by 0.6 to 1.2 V, depending on the layer, so only the mean of many is a prediction. A state's shares are as our DFT code divides it among the atoms, and another division would give other shares.", "caution": "Some of these results are doubtful; see the notes after them.", "zero_of_the_shifts": "The blank only adds HfO₂ to HfO₂, which should shift nothing, yet its vacuum step lies 0.26 ± 0.05 V from that of the stack with no layer, for an unknown cause. So the zero of these shifts is unsure by about that much, and those from the blank were mostly more negative than the measured ones.", "threshold_shift_of_all_cells_V": {"mean": -0.302, "standard_error": 0.087, "cells": 124, "mean_from_the_stack_with_no_layer": -0.033}, "r2SCAN": {"vacuum_step_hafnia_less_silica_eV": -2.001, "slab_gap_eV": 4.029, "highest_filled_state_shares": {"O": 0.95, "Si": 0.03, "Hf": 0.0, "C": 0.0, "Dy": 0.02}, "lowest_empty_state_shares": {"O": 0.39, "Si": 0.0, "Hf": 0.6, "C": 0.0, "Dy": 0.0}, "threshold_shift_V": 0.341, "largest_force_left_eV_per_angstrom": 1.256, "dopants": {"C": {"effective_coordination_number": 2.39, "oxygen_bond_angstrom": 1.223, "share_of_its_oxygens_on_Si": 0.1, "share_of_its_oxygens_on_Hf": 0.2}, "Dy": {"effective_coordination_number": 4.58, "oxygen_bond_angstrom": 2.244, "share_of_its_oxygens_on_Si": 0.44, "share_of_its_oxygens_on_Hf": 0.5}}, "Si_O_Si_bridges": 43, "oxygens_on_one_Si": 10, "O_O_bonds": 0}, "structure_from_the_learned_potentials": {"cell_angstrom": [10.5, 10.5, 30.0], "elements": "O O O O O O Si O O O O Si O Si O O O O O O Si Si O O O Si O O Si Si O O Si O O O Si Si O O O Si O Si O Si O O O O O Si Si Si O O Si Si O Si O Si O Si O O O Si O O O Si O Hf Hf O O Hf O Hf Hf O O Hf O O Hf O O O O O Hf Hf Hf O O O O O O Hf O Hf O O O Hf O Hf O Hf Hf Hf O O Hf O O O O O O Hf O O O O O O O O Hf O O O Hf Hf O O Hf Hf O O O C O Dy O O O C O C O O Dy O C O Dy O O O O Dy", "tags": "0111001010010010101010111001010000101100101101000110011100100100110111011222112211222222211111112221222212221112211111212111122211211221212221111111111111111111111111", "positions_angstrom": [[5.513, 0.102, 5.634], [9.462, 0.45, 9.556], [10.175, 7.82, 11.882], [5.99, 6.888, 10.545], [1.048, 9.253, 6.397], [4.401, 6.578, 8.522], [4.32, 3.65, 9.772], [0.268, 1.223, 5.593], [0.755, 2.144, 18.868], [9.171, 1.807, 7.579], [7.974, 6.078, 5.465], [3.884, 2.183, 17.035], [6.774, 4.021, 6.443], [9.333, 6.546, 8.206], [3.783, 0.565, 12.757], [2.059, 8.61, 8.711], [8.286, 8.59, 10.193], [5.366, 3.629, 8.524], [9.386, 6.366, 9.808], [2.837, 3.448, 9.084], [5.075, 7.698, 9.495], [8.251, 4.642, 6.243], [4.061, 5.005, 10.68], [7.92, 6.702, 12.11], [4.476, 6.112, 15.061], [6.03, 10.327, 8.648], [4.247, 4.987, 6.48], [6.811, 0.169, 10.083], [10.263, 1.562, 8.731], [2.403, 8.458, 10.254], [8.074, 7.434, 7.652], [4.642, 2.486, 6.226], [9.298, 1.867, 5.959], [9.106, 3.44, 5.521], [9.23, 10.263, 11.827], [2.879, 0.58, 6.133], [3.655, 2.029, 12.102], [2.732, 5.656, 11.384], [4.71, 0.629, 8.107], [7.489, 8.835, 5.538], [0.658, 9.756, 13.468], [4.408, 0.924, 6.517], [2.095, 6.933, 10.636], [0.095, 9.365, 11.961], [7.22, 0.104, 7.594], [4.089, 7.125, 13.827], [5.75, 8.758, 8.411], [9.016, 5.047, 7.632], [2.831, 7.26, 6.577], [2.177, 2.073, 11.336], [1.454, 9.508, 11.08], [1.318, 0.357, 6.513], [1.547, 7.996, 7.304], [1.691, 3.208, 10.281], [3.122, 6.199, 12.861], [1.551, 4.55, 11.206], [7.268, 7.373, 6.218], [4.265, 6.544, 6.9], [4.664, 2.471, 10.85], [5.257, 3.793, 6.912], [1.049, 0.831, 8.05], [6.303, 6.451, 12.12], [5.643, 7.14, 6.258], [7.098, 10.354, 5.982], [5.249, 1.486, 16.46], [4.018, 8.624, 10.361], [0.276, 7.023, 7.586], [8.356, 10.186, 10.408], [6.053, 5.035, 12.806], [0.267, 2.807, 9.617], [8.124, 0.929, 5.321], [8.9, 7.322, 11.011], [2.297, 2.068, 20.884], [0.472, 1.933, 24.248], [0.472, 7.188, 24.247], [5.725, 3.086, 24.67], [10.29, 4.483, 15.104], [2.262, 3.508, 19.455], [9.226, 8.338, 24.671], [9.223, 9.773, 23.143], [0.629, 0.844, 20.594], [10.457, 7.593, 19.475], [2.217, 8.335, 24.673], [7.472, 7.189, 24.252], [7.472, 0.684, 22.662], [3.972, 0.684, 22.66], [2.222, 4.522, 23.15], [5.723, 8.337, 24.679], [9.223, 5.895, 24.62], [7.535, 2.299, 18.857], [5.639, 2.001, 20.746], [2.196, 10.012, 21.021], [9.173, 9.048, 19.083], [5.784, 8.733, 19.541], [7.346, 1.119, 20.526], [9.155, 5.084, 20.914], [7.476, 3.41, 22.855], [3.972, 5.935, 22.665], [0.475, 5.926, 22.667], [7.865, 4.884, 18.567], [0.474, 3.401, 22.858], [3.972, 7.186, 24.251], [5.719, 0.646, 24.617], [2.221, 9.771, 23.142], [4.296, 7.454, 18.933], [0.472, 8.65, 22.849], [2.225, 5.893, 24.621], [5.724, 4.526, 23.146], [4.052, 9.93, 19.094], [4.016, 0.918, 20.516], [0.811, 10.107, 18.862], [5.722, 9.774, 23.148], [9.226, 4.524, 23.149], [7.296, 5.945, 20.488], [5.736, 4.799, 20.951], [3.706, 2.189, 18.698], [9.335, 3.281, 18.94], [5.75, 10.015, 21.066], [2.22, 3.083, 24.678], [8.545, 3.162, 14.332], [3.973, 3.409, 22.861], [9.34, 2.103, 20.592], [2.561, 1.257, 16.573], [4.062, 6.088, 20.552], [3.544, 4.947, 18.964], [9.221, 0.643, 24.615], [3.973, 8.657, 22.862], [0.472, 0.676, 22.664], [7.66, 7.695, 19.328], [2.297, 7.215, 20.576], [7.471, 5.936, 22.667], [3.4, 8.432, 14.438], [2.392, 8.613, 19.109], [9.223, 3.085, 24.675], [5.72, 5.895, 24.62], [9.484, 2.294, 17.121], [7.473, 1.94, 24.244], [0.548, 6.034, 20.531], [7.472, 8.657, 22.861], [2.221, 0.641, 24.614], [3.971, 1.936, 24.246], [0.439, 0.884, 17.26], [5.758, 7.3, 20.95], [2.224, 4.748, 21.082], [9.288, 10.022, 20.841], [6.902, 4.928, 17.601], [7.964, 7.55, 15.152], [5.192, 4.082, 14.55], [0.533, 4.641, 19.055], [9.283, 10.15, 17.368], [7.179, 10.23, 18.925], [9.417, 3.83, 14.717], [6.003, 5.789, 17.832], [7.349, 8.467, 15.466], [2.212, 7.691, 17.44], [5.455, 7.54, 13.021], [3.727, 6.106, 17.14], [3.799, 3.721, 16.477], [10.39, 10.273, 14.452], [6.708, 9.376, 15.832], [3.001, 10.471, 14.58], [6.963, 4.176, 16.595], [9.191, 10.245, 14.537], [0.731, 0.32, 15.286], [3.814, 3.047, 13.348], [7.432, 1.121, 17.09]]}, "structure_after_r2SCAN": {"cell_angstrom": [10.5, 10.5, 30.0], "elements": "O O O O O O Si O O O O Si O Si O O O O O O Si Si O O O Si O O Si Si O O Si O O O Si Si O O O Si O Si O Si O O O O O Si Si Si O O Si Si O Si O Si O Si O O O Si O O O Si O Hf Hf O O Hf O Hf Hf O O Hf O O Hf O O O O O Hf Hf Hf O O O O O O Hf O Hf O O O Hf O Hf O Hf Hf Hf O O Hf O O O O O O Hf O O O O O O O O Hf O O O Hf Hf O O Hf Hf O O O C O Dy O O O C O C O O Dy O C O Dy O O O O Dy", "tags": "0111001010010010101010111001010000101100101101000110011100100100110111011222112211222222211111112221222212221112211111212111122211211221212221111111111111111111111111", "positions_angstrom": [[5.513, 0.102, 5.634], [9.475, 0.42, 9.538], [10.163, 7.813, 11.947], [6.072, 6.839, 10.442], [1.048, 9.253, 6.397], [4.401, 6.578, 8.522], [4.323, 3.654, 9.755], [0.268, 1.223, 5.593], [1.132, 2.525, 18.556], [9.171, 1.807, 7.579], [7.974, 6.078, 5.465], [4.127, 2.364, 16.791], [6.774, 4.021, 6.443], [9.333, 6.546, 8.206], [3.839, 0.404, 12.504], [2.059, 8.61, 8.711], [8.302, 8.576, 10.237], [5.366, 3.629, 8.524], [9.426, 6.377, 9.805], [2.837, 3.448, 9.084], [5.095, 7.682, 9.48], [8.251, 4.642, 6.243], [4.062, 5.005, 10.662], [7.957, 6.6, 12.086], [4.657, 6.098, 14.884], [6.03, 10.327, 8.648], [4.247, 4.987, 6.48], [6.818, 0.155, 10.085], [10.263, 1.562, 8.731], [2.404, 8.43, 10.25], [8.074, 7.434, 7.652], [4.642, 2.486, 6.226], [9.298, 1.867, 5.959], [9.106, 3.44, 5.521], [9.24, 10.272, 11.826], [2.879, 0.58, 6.133], [3.72, 1.922, 12.004], [2.721, 5.646, 11.346], [4.71, 0.629, 8.107], [7.489, 8.835, 5.538], [0.609, 9.816, 13.5], [4.408, 0.924, 6.517], [2.052, 6.906, 10.602], [0.087, 9.356, 11.986], [7.22, 0.104, 7.594], [4.176, 7.111, 13.698], [5.75, 8.758, 8.411], [9.016, 5.047, 7.632], [2.831, 7.26, 6.577], [2.211, 2.047, 11.314], [1.459, 9.461, 11.12], [1.318, 0.357, 6.513], [1.547, 7.996, 7.304], [1.699, 3.186, 10.277], [3.128, 6.2, 12.813], [1.562, 4.518, 11.212], [7.268, 7.373, 6.218], [4.265, 6.544, 6.9], [4.7, 2.455, 10.791], [5.257, 3.793, 6.912], [1.049, 0.831, 8.05], [6.341, 6.383, 12.01], [5.643, 7.14, 6.258], [7.098, 10.354, 5.982], [5.606, 1.986, 16.175], [4.022, 8.551, 10.381], [0.276, 7.023, 7.586], [8.366, 10.178, 10.406], [6.037, 4.968, 12.677], [0.266, 2.792, 9.637], [8.124, 0.929, 5.321], [8.926, 7.296, 11.027], [2.679, 2.46, 20.602], [0.883, 2.323, 23.962], [0.884, 7.578, 23.96], [6.136, 3.476, 24.383], [9.596, 4.522, 14.313], [2.666, 3.876, 19.134], [9.638, 8.728, 24.385], [9.635, 10.163, 22.856], [1.025, 1.248, 20.31], [10.856, 7.996, 19.266], [2.629, 8.726, 24.386], [7.883, 7.579, 23.965], [7.883, 1.074, 22.375], [4.383, 1.074, 22.373], [2.634, 4.912, 22.863], [6.134, 8.727, 24.392], [9.634, 6.285, 24.333], [7.941, 2.667, 18.573], [6.035, 2.37, 20.452], [2.601, 10.395, 20.738], [9.577, 9.437, 18.811], [6.19, 9.108, 19.241], [7.746, 1.49, 20.232], [9.566, 5.456, 20.63], [7.887, 3.8, 22.568], [4.384, 6.325, 22.378], [0.887, 6.317, 22.38], [8.257, 5.263, 18.29], [0.885, 3.791, 22.571], [4.383, 7.576, 23.964], [6.131, 1.036, 24.33], [2.633, 10.161, 22.855], [4.662, 7.838, 18.657], [0.884, 9.041, 22.562], [2.636, 6.284, 24.334], [6.135, 4.916, 22.859], [4.458, 10.292, 18.828], [4.411, 1.284, 20.24], [1.176, 10.492, 18.609], [6.133, 10.164, 22.861], [9.638, 4.914, 22.862], [7.708, 6.331, 20.201], [6.157, 5.186, 20.671], [4.039, 2.428, 18.444], [9.723, 3.666, 18.644], [6.171, 10.385, 20.773], [2.632, 3.473, 24.391], [7.856, 2.945, 14.301], [4.384, 3.799, 22.574], [9.755, 2.496, 20.304], [2.923, 1.265, 16.364], [4.474, 6.462, 20.265], [3.986, 5.288, 18.686], [9.633, 1.033, 24.329], [4.385, 9.047, 22.576], [0.883, 1.067, 22.377], [8.082, 8.081, 19.076], [2.703, 7.578, 20.312], [7.883, 6.326, 22.381], [3.502, 8.407, 14.366], [2.773, 9.006, 18.879], [9.634, 3.475, 24.388], [6.132, 6.285, 24.333], [9.842, 2.683, 16.825], [7.884, 2.33, 23.958], [0.954, 6.399, 20.246], [7.883, 9.048, 22.574], [2.632, 1.031, 24.327], [4.383, 2.326, 23.959], [0.801, 1.261, 16.977], [6.153, 7.682, 20.652], [2.63, 5.11, 20.778], [9.669, 10.412, 20.565], [7.236, 5.29, 17.382], [8.22, 7.851, 15.03], [5.283, 3.987, 14.484], [0.946, 5.027, 18.749], [9.686, 10.524, 17.08], [7.585, 10.612, 18.626], [8.73, 3.756, 14.305], [6.39, 6.209, 17.612], [7.59, 8.724, 15.432], [2.518, 8.068, 17.226], [5.502, 7.521, 12.849], [4.027, 6.516, 16.919], [3.766, 3.882, 16.295], [10.455, 10.704, 14.297], [6.935, 9.592, 15.879], [3.035, 10.459, 14.346], [7.194, 4.46, 16.442], [9.263, 10.773, 14.453], [0.879, 0.923, 14.89], [3.92, 2.794, 13.351], [7.812, 1.527, 16.777]]}, "notes_on_the_results": {"known_limit": "Where our DFT code holds a lanthanide's 4f shell in the core, it uses pslibrary's PAW files with an added f projector. That projector was set by agreement with VASP, so a repeat in VASP isn't wholly independent. "}, "run_times": ["melt and quench of 2 cells with the learned potential PET-MAD, 64 runs (166 atoms): 3,417 to 6,874 s each on 4 vCPUs (AMD EPYC, Intel Xeon).", "r²SCAN relaxation in our DFT code, 124 runs (166 atoms): 164 to 922 s each on 16 vCPUs (AMD EPYC, Intel Xeon).", "HSE06 single point in our DFT code, 4 runs (166 atoms): 474 to 797 s each on 16 vCPUs (AMD EPYC, Intel Xeon)."]}